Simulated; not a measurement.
{"formula": "P", "space_group": "P-1", "property": "point defect", "of": {"defect": "Se on P's site", "site": ["P", "2i", 0.2898, 0.3689, 0.3291]}, "method": {"name": "HSE06 supercell at one k-point, with the atoms held where r²SCAN+rVV10 left them after a search in PBEsol, and corrected for its size", "program": "VASP 6.6.1, with our DFT code for the band gap and the permittivities, and pydefect 0.10.1 for the correction"}, "notes": ["Only the nearest neighbours are listed, so longer bonds may be left out.", "The remaining notes are on the crystal's structure and ground state.", "The gap in r²SCAN+rVV10 is typically 20 to 30% too narrow, by our tests."], "structure": {"cell": {"a": 7.134, "b": 11.684, "c": 12.376, "alpha": 105.01, "beta": 107.13, "gamma": 96.34}, "sites": [["P", "2i", 0.0042, 0.4296, 0.3366], ["P", "2i", 0.0362, 0.9495, 0.4209], ["P", "2i", 0.0379, 0.1029, 0.3457], ["P", "2i", 0.0369, 0.4732, 0.7955], ["P", "2i", 0.0467, 0.9887, 0.8463], ["P", "2i", 0.0822, 0.4172, 0.0656], ["P", "2i", 0.1193, 0.8342, 0.9082], ["P", "2i", 0.181, 0.2699, 0.1344], ["P", "2i", 0.2305, 0.6585, 0.3328], ["P", "2i", 0.2344, 0.8273, 0.6478], ["P", "2i", 0.2422, 0.7243, 0.7733], ["P", "2i", 0.2506, 0.1858, 0.6565], ["P", "2i", 0.2574, 0.7756, 0.2233], ["P", "2i", 0.2898, 0.3689, 0.3291], ["P", "2i", 0.2981, 0.2406, 0.8481], ["P", "2i", 0.3635, 0.0808, 0.9054], ["P", "2i", 0.3842, 0.6705, 0.089], ["P", "2i", 0.4038, 0.499, 0.129], ["P", "2i", 0.4627, 0.5449, 0.3249], ["P", "2i", 0.4889, 0.9737, 0.7723], ["P", "2i", 0.489, 0.0825, 0.65]], "relaxed_in": "r²SCAN+rVV10", "starting_structure": "a calculated one from the Materials Project"}, "values": {"host_band_gap_eV": 2.34, "stable_charges": [1, 0, -1], "transition_levels": [{"charges": "+1/0", "above_valence_band_eV": 1.08, "below_conduction_band_eV": 1.26}, {"charges": "0/-1", "above_valence_band_eV": 1.83, "below_conduction_band_eV": 0.52}]}, "ground_state": {"method": "r²SCAN+rVV10", "program": "our DFT code", "energy_above_hull_meV_per_atom": 0, "magnetic_order": "none"}, "notes_on_the_results": {"notes": ["Charges from +1 to −1 were calculated, in a supercell of 84 atoms whose images lie 12.4 Å apart. There, at one mean-value k-point, away from Γ, VASP relaxed 13 defect structures with PBEsol, and then, with r²SCAN+rVV10, the best at each charge that the defect held. A relaxation stops, often at its first step in the second functional, once it is predicted to gain under 4 meV more in the first or 8 meV in the second, and that gain is counted. One that runs out of steps may have up to 50 meV left. The size correction (after Kumagai and Oba) uses a static permittivity of 6.2 to 10.4 by axis. Of three sites it is on the one that is lowest at a charge of +1, by 0.16 and 0.24 eV in PBEsol. Its other charges were started only there, and on another site its levels may differ. Of the 21 sites that P has, only three were calculated.", "VASP then ran HSE06 on three of the defect's structures and on the perfect cell, with the atoms held. Those are the states that were stable in r²SCAN or might become so, and the hybrid hasn't tested any other charge. The valence-band top is the perfect cell's highest level, moved by r²SCAN's step from its k-point to the true top, and the gap of 2.3 eV is HSE06's by our DFT code.", "As the Fermi level rises through the gap, the defect's charge goes from +1 to 0, then −1. (+1/0) lies 1.08 eV above the valence-band top and 1.26 eV below the conduction-band bottom. (0/−1) lies 1.83 eV above the valence-band top and 0.52 eV below the conduction-band bottom.", "Counting from the valence-band top, the study from r²SCAN+rVV10's energies, in the same gap, has (+1/0) at 1.06 eV; (0/−1) at 1.82 eV.", "At a charge of +1, it has 3 P at 2.41 Å, where P had 3 P at 2.24 to 2.30 Å. At a charge of 0, with one unpaired electron and 45% of the atoms' spin on one P, it has 2 P at 2.29 Å, where P had 3 P at 2.24 to 2.30 Å (of which 1 P is now 3.16 Å away), and lies 0.4 Å off the site. At a charge of −1, it has 2 P at 2.27 Å, where P had 3 P at 2.24 to 2.30 Å (of which 1 P is now 3.25 Å away), and lies 0.4 Å off the site."], "on_the_method": {"known_error": "Twenty donors' levels were 0.13 eV from measured ones on average, but the eight deeper than 0.1 eV were 0.3 off and the worst 1.2."}}, "run_times": {"this_property": ["Our DFT code, r²SCAN single point, 2 runs (42 atoms): 10 s (12 k-points) and 19 s (48 k-points) on 16 vCPUs (AMD EPYC).", "Our DFT code, r²SCAN single point with band energies, 4 runs (42 atoms, 12 k-points): from 16 s (bands at 15 k-points) to 51 s (bands at 74 k-points) on 16 vCPUs (AMD EPYC), summing to 2.4 min.", "Our DFT code, HSE06 single point with band energies (42 atoms, 6 k-points, bands at 8 k-points): 7.3 min on 32 vCPUs (AMD EPYC).", "Our DFT code, r²SCAN single point with band energies (42 atoms, 24 k-points, bands at 4 k-points): 14 s on 16 vCPUs (AMD EPYC).", "Our DFT code, r²SCAN DFPT Γ-point phonons, permittivity and Born charges with their ground state (42 atoms, 24 k-points, further k-points of its own for the field's response): 6.0 min on 16 vCPUs (AMD EPYC).", "pydefect, finite-size charge corrections, 14 runs: 3 to 4 s each on 4 vCPUs (AMD EPYC), summing to 52 s.", "Its runs, timed or not, include those on the perfect crystal, and the semilocal search for the defect's structures."]}}